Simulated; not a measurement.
{"formula": "C8H5F", "space_group": "P2_1/c", "property": "refractive index and optical absorption", "method": {"name": "r²SCAN+rVV10 by independent particles, moved to HSE06's gap, without excitons, local fields, phonons or spin–orbit coupling", "program": "dft", "known_error": "In our tests on three crystals of molecules or rare-gas atoms the refractive index was 6 to 9% too high, partly because their relaxed cells are denser than the measured ones."}, "notes": ["Local fields, which are strong in a molecule or a molecular ion, would lower the index most along its bonds, and can halve the birefringence.", "The onsets rest on HSE06's gap, which is too narrow in such crystals, and leave out excitons, which lower a real edge and so take back much of that error, or reverse it. In our two tests, that gap lay 0.3 and 0.4 eV above the measured edge of absorption.", "The remaining notes are on the crystal's structure and ground state.", "In a crystal of molecules, the gap in r²SCAN+rVV10 was typically 35 to 45% narrower than by G₀W₀ in our tests."], "values": {"refractive_index_at_long_wavelengths": 1.81, "electronic_permittivity": 3.26, "refractive_index_at_589_nm": 1.87, "refractive_index_at_589_nm_by_polarisation": {"nearly perpendicular to the ab plane": 1.54, "along b": 1.99, "at 4° from a": 2.04}, "birefringence_at_long_wavelengths": 0.437, "birefringence_at_589_nm": 0.501, "abbe_number": 17, "onset_of_direct_absorption_at_1_per_μm_eV": 4.59, "onset_above_band_gap_eV": 0.09, "onset_of_direct_absorption_at_10_per_μm_eV": 4.65, "direct_absorption_at_589_nm_per_μm": 0, "efficiency_of_an_ideal_solar_cell_0.5_μm_thick_by_direct_absorption_percent": 0.0}, "structure": {"cell": {"a": 7.047, "b": 6.509, "c": 12.879, "beta": 100.94}, "sites": [["C", "4e", 0.0057, 0.1445, 0.1646], ["C", "4e", 0.1221, 0.2278, 0.6501], ["C", "4e", 0.201, 0.6224, 0.1029], ["C", "4e", 0.26, 0.0781, 0.634], ["C", "4e", 0.3355, 0.7313, 0.5873], ["C", "4e", 0.4076, 0.0166, 0.366], ["C", "4e", 0.457, 0.1291, 0.6491], ["C", "4e", 0.4722, 0.2118, 0.3967], ["H", "4e", 0.0492, 0.6626, 0.0905], ["H", "4e", 0.0954, 0.5297, 0.323], ["H", "4e", 0.2554, 0.521, 0.8551], ["H", "4e", 0.292, 0.5765, 0.5629], ["H", "4e", 0.503, 0.216, 0.1723], ["F", "4e", 0.3406, 0.1455, 0.9121]], "relaxed_in": "r²SCAN+rVV10", "starting_structure": "a measured one from the Crystallography Open Database"}, "ground_state": {"method": "r²SCAN+rVV10", "program": "dft", "energy_above_hull_meV_per_atom": 350, "magnetic_order": "none"}, "notes_on_the_results": {"notes": ["Every transition is moved up by 0.74 eV, which makes the least direct gap 4.59 eV, as in HSE06. The band gap in HSE06 is 4.51 eV, and without phonons nothing is absorbed between the two.", "The transition across r²SCAN+rVV10's least direct gap, at Γ, is weak: its Kane energy 2|p|²/m is 0.97 eV, as a mean over polarisations. The first transition at that point whose mean Kane energy is 1 eV or more lies 0.29 eV higher. But absorption is strong just above that gap, so the transition across the least direct gap doesn't describe the edge.", "Some polarisation reaches 1 per μm at 4.59 eV, and at 4.73 eV all of them do, a spread of 0.13 eV. The first polarisation lies along b and the last nearly perpendicular to the ab plane, 90° apart.", "Up to 12 eV, the mean ε₂, smoothed by 0.1 eV, has 5 peaks, of which the lowest in energy and the most prominent are 8.4 at 4.8 eV, 4.4 at 5.5 eV, 3.0 at 6.1 eV and 3.3 at 7.9 eV.", "The remaining notes are on the crystal's structure and ground state.", "Its volume ends 5% smaller than in the measured structure from which it began. The calculation leaves out thermal and zero-point expansion."]}, "run_times": {"this_property": ["HSE06 single point with band energies (56 atoms, 12 k-points, bands at 7 k-points): 32 s on 16 vCPUs (Intel Xeon).", "r²SCAN+rVV10 single point with independent-particle optics (56 atoms, 36 k-points, 18-point k-mesh for the optics, 226 bands, k·p interpolation between the k-points): 1.7 min on 16 vCPUs (Intel Xeon).", "r²SCAN+rVV10 single point with independent-particle optics (56 atoms, 36 k-points, 1 k-point for the optics, 86 empty bands): 80 s on 16 vCPUs (Intel Xeon).", "Together these used 57 vCPU-minutes."]}}